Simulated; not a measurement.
{"property": "XPS core-level shifts at a defect", "host": "bulk hexagonal BN", "formula": "BN", "space_group": "P6_3/mmc", "defect": "N on a site of B next to an interstitial H", "symbol": "N_B–H_i(+1)", "charge": 1, "series": ["Core-level shifts of the host's atoms around an interstitial guest next to N on a site of B in bulk hexagonal BN"], "method": "Every value is calculated by DFT, and not measured, in the plane-wave PAW program VASP 6.6.1. The cell has 168 sites, on the measured lattice (Wyckoff, Crystal Structures, volume 1, 1963), with one mean-value k-point, a cutoff of 410 eV and the PAW files B_GW, H and N. The start is the lowest state of this charge in an earlier search of many sites, shapes and spins, in r²SCAN and HSE06. Its relaxation is in the meta-GGA r²SCAN, as a closed shell. That state's bonds, charges and core levels are used to choose at most three atoms, within 5.5 Å of the defect. On that structure, r²SCAN, the screened hybrid HSE06 and the GGA PBEsol give each one's binding energy as the difference of two total energies (ΔSCF), without and with a whole core hole. Its electron leaves the cell, the valence electrons relax, and the atoms and the other core electrons are held. The hole has no spin, and there is no spin–orbit coupling. Such an energy holds a constant of the PAW file, so only its shift is given, from a reference in the same supercell. Our own code aligns each cell with the perfect one by its far atoms' core levels, and takes out the potential of a charged defect's images, as Kumagai and Oba's point charges (Phys. Rev. B 89, 195205) in the crystal's calculated static permittivity. Bader charges are from critic2, with the smooth valence density summed in the whole density's basins, so they can differ from all-electron ones. The warm-ups start from neutral atoms' density, which in a charged cell draws a harmless warning from VASP's mixer (BRMIX).", "definitions": "A positive shift is to a higher binding energy. It's that between two peaks of one sample, with one Fermi level, in the limit of few defects. A defect that moves the Fermi level also moves all the peaks together, which isn't counted. A charged defect's own potential is counted, with no screening by free carriers or by a nearby defect of the other sign. The initial-state part is from the Kohn–Sham core level in the ground state, and the screening part is the rest, which is negative where the electrons screen the hole better than at the reference. The final state is the one that an SCF with a closed shell reached, and there are no satellites, widths or intensities. Few atoms lie beside a dilute defect, so a shift doesn't show that its peak could be seen. A small v is a vacancy.", "lab_check": "This method missed its lab check, whose mark was a mean miss of 25%. On 36 shifts of a host's atom with one or two known bonds changed, r²SCAN's mean miss was 0.63 eV, or 56% of the measured shifts' mean size (59% in HSE06 and 52% in PBEsol). Of the 34 that were measured at 0.3 eV or more, it gave 33 the right sign and 1 almost no shift, but it gave the smaller shift of Si–H in silicon the wrong sign. All are lines of O, C, Si, Ge or As, so no metal's line was checked, and none was measured at a lone defect in a bulk crystal. They are of the same bond at a surface, at an interface or in a film, where its strain, screening and charge differ. Our shift was too large in 13 of the 14 where our defect was charged (mostly O–H), and too small in 15 of the 22 where it was neutral. On 6 shifts between two forms of a guest, mostly in heavily doped or implanted samples, r²SCAN's mean miss was 2.55 eV (89%), with every sign right. Most of that miss is from two shifts in SiO₂ between forms of opposite charge, which it made about 2.5 times too large.", "known_error": "In our tests in r²SCAN, a cell about twice as large moved 35 shifts at 16 charged defects by a mean 0.02 eV (1.5% of their mean size) and at most 0.08, and 12 shifts at 6 neutral ones by a mean 0.04 eV (6%) and at most 0.15, at a deep defect in silicon. A cutoff of 600 eV with harder PAW files for the light elements moved 20 shifts by a mean 0.01 eV (0.7%). Like atoms' core levels in the perfect cells differ by up to 0.04 eV, and mostly by under 0.01, so a shift of under 0.1 eV means little. Searching 61 defects again, with three times the random moves, found a lower state at 7 of their 183 stable charges (4%).", "notes": ["H has no core level.", "In our test on one pair of gas molecules, the frozen core of this PAW file for B made the B 1s shift 7% larger than all-electron ΔSCF's in PySCF."], "lines": [{"line": "N 1s", "atom": "N1", "which": "an N that is bonded to H, and is part of the defect itself, on no site of N's own or sharing one", "neighbours_in_r²SCAN": "1 H at 1.05 Å and 3 N at 1.47 Å", "Bader_charge_in_r²SCAN_e": -0.18, "against": "the line of N in the perfect crystal", "shift_eV": {"r²SCAN": 7.57, "HSE06": 7.73, "PBEsol": 7.41}, "agreement_between_methods": "The three methods agree on the sign. They span 0.32 eV, or 4% of their mean size.", "parts_in_r²SCAN_eV": {"initial_state": 7.94, "screening": -0.37}, "alignment_and_images_included_in_r²SCAN_eV": 0.72, "reference_sites_in_r²SCAN": [{"neighbours": "3 B at 1.45 Å", "Bader_charge_e": -2.22}]}, {"line": "B 1s", "atom": "B12", "which": "of the B at and around the defect, the one with the largest initial-state shift, which is on or near a site of its own, 2.5 Å from the nearest part of the defect", "neighbours_in_r²SCAN": "3 N at 1.43 to 1.47 Å", "Bader_charge_in_r²SCAN_e": 2.22, "against": "the line of B in the perfect crystal", "shift_eV": {"r²SCAN": 1.35, "HSE06": 1.38, "PBEsol": 1.32}, "agreement_between_methods": "The three methods agree on the sign. They span 0.06 eV, or 4% of their mean size.", "parts_in_r²SCAN_eV": {"initial_state": 1.36, "screening": -0.01}, "alignment_and_images_included_in_r²SCAN_eV": 0.69, "reference_sites_in_r²SCAN": [{"neighbours": "3 N at 1.45 Å", "Bader_charge_e": 2.22}]}], "structure_in_r²SCAN": {"shape": "One N lies 0.36 Å from a 3-fold site of B, with 1 H at 1.05 Å and 3 N at 1.47 Å. One H lies between the sites, with 1 N at 1.05 Å. Those two atoms are 1.05 Å apart.", "largest_force_eV_per_Å": 0.02, "triplet_above_the_closed_shell_at_this_structure_and_k_point_eV": 5.05, "nearest_and_most_shifted_atoms": {"columns": "atom, x, y and z (Å from the defect's middle), Bader charge (e), and initial-state shift (eV; B 1s and N 1s) from its own site in the perfect crystal, or for one of the defect's own atoms from its reference", "rows": ["N1 0.000 0.001 -0.525 -0.18 +7.94", "H2 0.000 -0.001 0.526 +0.52 –", "N3 1.226 -0.707 -0.905 -1.38 +3.08", "N4 -1.226 -0.707 -0.906 -1.38 +3.08", "N5 0.000 1.417 -0.906 -1.38 +3.07", "N6 -0.003 -0.013 2.377 -2.20 +1.21", "B7 -0.003 1.446 2.453 +2.21 +0.85", "B8 1.262 -0.744 2.453 +2.21 +0.85", "B9 -1.267 -0.744 2.452 +2.21 +0.85", "B10 2.500 0.024 -0.887 +2.22 +1.35", "B11 -2.500 0.024 -0.887 +2.22 +1.35", "B12 -1.230 -2.176 -0.888 +2.22 +1.36", "B13 1.231 -2.176 -0.888 +2.22 +1.35", "B14 -1.269 2.156 -0.887 +2.22 +1.35", "B15 1.269 2.156 -0.887 +2.22 +1.35", "N16 2.507 1.450 -0.844 -2.22 +1.05"]}, "primitive_cell_Å": ["2.5040 0.0000 0.0000", "-1.2520 2.1685 0.0000", "0.0000 0.0000 6.6610"], "supercell_matrix": [[-2, 3, -1], [-2, 3, 1], [5, 3, -1]], "nearest_image_Å": 12.8}, "run_times": ["r²SCAN relaxation in VASP, with core levels and a triplet's single point (169 atoms): 404 s on 16 vCPUs (Intel Xeon).", "r²SCAN relaxation of the perfect cell in VASP, with core levels (168 atoms): 107 s on 16 vCPUs (AMD EPYC).", "r²SCAN single point in VASP, and its Bader charges in critic2, 2 runs (168 to 169 atoms): 113 to 213 s each on 16 vCPUs (AMD EPYC).", "r²SCAN single points without a core hole and with each, in VASP, from a semilocal warm-up, 3 runs (168 to 169 atoms): 264 to 498 s each on 16 vCPUs (AMD EPYC, Intel Xeon).", "HSE06 single point without a core hole, in VASP, from a semilocal warm-up, 2 runs (168 to 169 atoms): 569 to 625 s each on 16 vCPUs (AMD EPYC, Intel Xeon).", "HSE06 single point with a core hole, in VASP, from a semilocal warm-up, 4 runs (168 to 169 atoms): 298 to 460 s each on 16 vCPUs (AMD EPYC, Intel Xeon).", "PBEsol single points without a core hole and with each, in VASP, from a semilocal warm-up, 3 runs (168 to 169 atoms): 134 to 162 s each on 16 vCPUs (AMD EPYC).", "PBEsol single point without a core hole, in VASP, from a semilocal warm-up (168 atoms): 57 s on 16 vCPUs (AMD EPYC)."]}